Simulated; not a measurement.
{"formula": "BaSnS2", "space_group": "Pm", "property": "spontaneous polarisation and its reversal", "method": {"name": "r²SCAN+rVV10, by the Berry phase along a path from a relaxed non-polar structure, at 0 K", "program": "The DFT code, with our own scripts for that structure, the path, the branch and the barrier", "known_error": "In our tests on 22 ferroelectric phases, the polarisation at 0 K was typically 28% from the one measured at finite temperature and usually too high, by half or more in all five with barriers under 5 meV per atom. At worst it was 6.6 times the measured one in SrBi₂Ta₂O₉ and 3.5 times in Sn₂P₂S₆, or 1.9 and 2.3 times other published values, which we took up only after seeing those misses. No measurement tests the barrier or the field."}, "notes": ["The polarisation is the change from the reference, a non-polar structure halfway to the reversed crystal, on the one branch that the Berry phase follows over 6 points of a path from there to the crystal, which are interpolated and not relaxed. It is the charge that this route carries, and one that moves other atoms, or turns whole molecules, can give another size or the opposite sign.", "The components add as vectors along the cell's oblique axes, and so aren't projections.", "The reference was relaxed with its symmetry held, and is given with its own axes, origin and order of sites.", "The shifts of the crystal's sites run from the reference to the crystal, and are measured from the mean of the S atoms.", "The reference is the top of the path. Another route could be easier.", "The ideal field comes from the path's steepest slope of the energy against the polarisation, with the whole crystal turning over at once. Real crystals switch at far lower fields, by moving the walls between domains, if they don't break down first.", "Of three far references that were found, DFT was given only the two that a learned potential, PET-OMat, chose after relaxing each itself. No value here is the potential's.", "References were sought only in the crystal's primitive cell. An antipolar order that needs a larger cell wasn't tried, and could lie far lower, even below the crystal.", "Where a cation has a lone pair, as Pb, Bi and Sn can, r²SCAN can greatly overstate the polar distortion, as it did in PbTiO₃ and Sn₂P₂S₆.", "The values leave out spin–orbit coupling."], "caution": "Some of these results are doubtful; see the notes after them.", "structure": {"cell": {"a": 4.353, "b": 4.347, "c": 6.107, "beta": 105.54}, "sites": [["Ba", "1a", 0, 0, 0], ["Sn", "1b", 0.3706, 0.5, 0.4716], ["S", "1a", 0.7244, 0, 0.4508], ["S", "1b", 0.4631, 0.5, 0.8879]], "relaxed_in": "r²SCAN+rVV10", "starting_structure": "a calculated one from the Alexandria database"}, "values": {"spontaneous_polarisation_μC_per_cm2": 58.4, "switching_barrier_upper_bound_meV_per_atom": 143, "polar_well_depth_upper_bound_meV_per_atom": 143, "ideal_switching_field_upper_bound_MV_per_cm": 28.3, "its_components_along_the_axes_μC_per_cm2": {"a": 46.6, "c": 49.8}, "quanta_between_branches_μC_per_cm2": {"a": 62.6, "c": 87.9}, "shifts_along_the_polarisation_Å": {"Ba": 0.7, "Sn": 0.27, "S1": -0.17, "S2": 0.17}, "reference_band_gap_eV": 0.46, "reference_energy_above_the_crystal_meV_per_atom": 143, "reference_structure": {"space_group": "P4/mmm", "cell": {"a": 4.335, "c": 6.105}, "sites": [["Ba", "1a", 0, 0, 0], ["Sn", "1d", 0.5, 0.5, 0.5], ["S", "1b", 0, 0, 0.5], ["S", "1c", 0.5, 0.5, 0]]}}, "ground_state": {"method": "r²SCAN+rVV10", "program": "dft", "energy_above_hull_meV_per_atom": 8, "magnetic_order": "none"}, "notes_on_the_results": {"notes": ["Those differ slightly, which adds to the error of any difference between the runs, and can by itself fail a check.", "The path has a gap at every point that was calculated.", "The search went on to far references, which take a large shear, or a shift of over 1.2 Å for some atom or 0.56 Å as a root mean square. Their paths' values are printed only for comparison, since a real crystal may well not switch by so long a route.", "A far one, in space group P4/mmm, lies 143 meV per atom above the crystal. Its unrelaxed path's barrier is 160 meV per atom, and it carries 58.4 μC/cm².", "A far one, in space group P4/mmm, lies 155 meV per atom above the crystal. It gives no polarisation, since it has no gap, or one under 0.15 eV, in r²SCAN+rVV10 (whose gaps are usually too narrow).", "The remaining notes are on the crystal's structure and ground state.", "The crystal lies 8 meV per atom above another structure of this formula, a measured one (COD 2106986) in space group P2_1/c.", "At its size, the gap in r²SCAN+rVV10 is typically 20 to 40% too narrow, by our tests, and can be under half the real one."]}, "run_times": {"this_property": ["r²SCAN+rVV10 relaxation, 6 runs (4 atoms): from 10 s (72 k-points, 5 steps) to 16 s (90 k-points, 10 steps) on 4 vCPUs (AMD EPYC), summing to 76 s.", "r²SCAN+rVV10 relaxation, 3 runs (4 atoms): from 9 s (350 k-points, 5 steps) to 22 s (1,944 k-points, 5 steps) on 16 vCPUs (AMD EPYC), summing to 42 s.", "r²SCAN+rVV10 single point with band energies, 4 runs (4 atoms): from 7 s (245 k-points, bands at 21 k-points) to 15 s (72 k-points, bands at 165 k-points) on 4 vCPUs (AMD EPYC), summing to 42 s.", "r²SCAN+rVV10 single point with Berry-phase polarisation (4 atoms, 1,296 k-points): 17 s on 16 vCPUs (AMD EPYC).", "r²SCAN+rVV10 single point with Berry-phase polarisation, 14 runs (4 atoms): from 9 s to 17 s (both of those: 11×11×11 k-mesh) on 16 vCPUs (AMD EPYC), summing to 2.8 min.", "r²SCAN+rVV10 single point with Berry-phase polarisation (4 atoms, 11×11×11 k-mesh): 12 s on 4 vCPUs (AMD EPYC).", "The learned potential PET-OMat, screening of polarisation-switching paths (4 atoms, 3 paths): 12 s on 4 vCPUs (Intel Xeon).", "Together these used 69 vCPU-minutes."]}}